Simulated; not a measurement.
{"formula": "Cu3VS4", "space_group": "P-43m", "property": "the optical frequencies, with the atoms that move in each", "method": {"name": "lattice dynamics at Γ, starting from the crystal as relaxed in PBE+D3", "program": "our DFT code", "run_in": "PBE+D3", "as_run": ["Our DFT code calculated the vibrations at Γ by perturbation theory in PBE+D3, for the relaxed crystal."], "in_general": "The harmonic frequencies at the zone centre of the primitive cell are calculated in the ground state's own method and magnetic order, for a metal or an insulator. They leave out the longitudinal shift, anharmonicity and the rest of the zone, so they can't show that a crystal is stable. Against 15 or more crystals' measurements, r²SCAN's and HSE06's highest frequency was typically 2 or 3% off, more if soft. Our DFT code gives the force constants, or VASP the forces on displaced atoms, from which our own scripts take them. The scripts impose the crystal's symmetry and the acoustic sum rule, and find the modes."}, "notes": ["Our DFT code calculated the vibrations at Γ by perturbation theory in PBE+D3, for the relaxed crystal."], "structure": {"cell": {"a": 5.311}, "sites": [["Cu", "3c", 0, 0.5, 0.5], ["V", "1b", 0.5, 0.5, 0.5], ["S", "4e", 0.2586, 0.2586, 0.2586]], "relaxed_in": "PBE+D3", "starting_structure": "a measured one from the Crystallography Open Database"}, "values": {"lowest_optical_vibration_at_Γ_in_cm⁻¹": 89, "highest_vibration_at_Γ_without_the_longitudinal_shift_in_cm⁻¹": 440}, "notes_on_the_results": {"notes": ["Optical vibrations at Γ in cm⁻¹, each with the element that has the largest share of its kinetic energy: 89 (×3, 82% Cu), 167 (×3, 90% Cu), 219 (×3, 41% S), 289 (×3, 82% S), 302 (×3, 78% S), 318 (×2, 100% S), 381 (100% S), 440 (×3, 51% V). In a polar crystal these are the transverse frequencies.", "Each element's frequency in cm⁻¹, if one of its atoms moved in every primitive cell, all in step, with the other atoms held, as a root mean square over sites and directions: Cu 172, V 338 and S 302. The root mean square of all the frequencies at Γ, with the three acoustic ones as zero, is 266 cm⁻¹."]}, "run_times": {"this_calculation": ["Our DFT code, PBE+D3 DFPT Γ-point phonons with their ground state (8 atoms, 128 k-points): 65 s on 4 vCPUs (Intel Xeon)."]}}